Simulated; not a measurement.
{"formula": "MgAl2O4", "space_group": "Fd-3m", "property": "point defect", "of": {"defect": "Be on Al's site"}, "method": {"name": "HSE06 supercell at one k-point, with the atoms relaxed from where r²SCAN left them after a search in PBEsol, and corrected for its size, with r²SCAN's changes of energy in a larger supercell of 182 atoms", "program": "VASP 6.6.1, with our DFT code for the band gap and the permittivities, and pydefect 0.10.1 for the correction", "known_error": "Only two deep acceptors' levels were checked, which were 0.06 and 0.13 eV deeper than measured; it binds localised holes less deeply than our study in r²SCAN, by up to 2 eV in the widest gaps; those tests had no larger supercell and no relaxation in the hybrid."}, "notes": ["The remaining notes are on the crystal's structure and ground state.", "The gap in r²SCAN is typically 20 to 30% too narrow, by our tests."], "caution": "Some of these results are doubtful; see the notes after them.", "structure": {"origin_choice": 2, "cell": {"a": 8.085}, "sites": [["Mg", "8a", 0.125, 0.125, 0.125], ["Al", "16d", 0.5, 0.5, 0.5], ["O", "32e", 0.2636, 0.2636, 0.2636]], "relaxed_in": "r²SCAN", "starting_structure": "a measured one from the Crystallography Open Database"}, "values": {"host_band_gap_eV": 7.18, "stable_charges": null, "transition_levels": [{"charges": "+3/+2", "above_valence_band_eV": 0.4, "below_conduction_band_eV": 6.77}, {"charges": "+2/+1", "above_valence_band_eV": null, "below_conduction_band_eV": null}, {"charges": "+1/0", "above_valence_band_eV": null, "below_conduction_band_eV": null}, {"charges": "0/-1", "above_valence_band_eV": 1.43, "below_conduction_band_eV": 5.75}], "capture_of_a_carrier": {"charge_before": 0, "captures": "electron", "zero_phonon_line_eV": 5.75, "relaxation_energy_eV": 1.39, "mean_phonon_energy_meV": 77, "huang_rhys_factor": 18.0, "classical_barrier_to_nonradiative_capture_eV": 3.42, "emission_peak_if_radiative_eV": 4.36, "emission_width_at_300_K_eV": 0.81}}, "ground_state": {"method": "r²SCAN", "program": "our DFT code", "energy_above_hull_meV_per_atom": 0, "magnetic_order": "none"}, "notes_on_the_results": {"notes": ["Charges from +3 to −1 were calculated, in a supercell of 84 atoms whose images lie 9.9 Å apart. There, at one mean-value k-point, away from Γ, VASP relaxed 23 defect structures with PBEsol, and then, with r²SCAN, the best at each charge that the defect held. A relaxation stops, often at its first step in the second functional, once it is predicted to gain under 4 meV more in the first or 8 meV in the second, and that gain is counted. One that runs out of steps may have up to 50 meV left. The size correction (after Kumagai and Oba) uses a static permittivity of 7.9.", "VASP then relaxed the perfect cell and six of the defect's structures in HSE06, on the same lattice. The perfect cell's atoms hardly moved. The valence-band top is the perfect cell's highest level, moved by r²SCAN's step from its k-point to the true top, and the gap of 7.2 eV is HSE06's by our DFT code.", "The study in r²SCAN has these doubts. The closed shell at a charge of +1 came out unstable beside a stable open one, from whose structure it wasn't started. So a lower form or spin of it may have been missed, and its energy and levels aren't settled. By this method a hole also traps itself in the perfect crystal, by 0.67 eV, so no more than the rest of its depth binds it to the defect. The hybrid started only from its structures, so a level beside a charge of +1 isn't settled here either.", "With r²SCAN, VASP also relaxed the states that are stable or nearly so in a larger supercell, of 182 atoms whose images lie 12.8 Å apart, and corrected them likewise. That changed their energies by −0.30 eV at +3, −0.05 eV at +2, +0.02 eV at +1, +0.01 eV at 0 and −0.02 eV at −1. HSE06 wasn't run in that cell, and its energies at those charges are given the same changes.", "As the Fermi level rises through the gap, the defect's charge seems to go from +3 to +2, then +1, then 0, then −1. (+3/+2) lies 0.40 eV above the valence-band top and 6.77 eV below the conduction-band bottom. (+2/+1) isn't settled, and came out 0.71 eV above the valence-band top and 6.46 eV below the conduction-band bottom. (+1/0) isn't settled, and came out 0.98 eV above the valence-band top and 6.19 eV below the conduction-band bottom. (0/−1) lies 1.43 eV above the valence-band top and 5.75 eV below the conduction-band bottom.", "Counting from the valence-band top, the study from r²SCAN's energies, in the same gap, has (+3/+2) at 0.14 eV; (+2/0) unsettled at 0.42 eV; (0/−1) at 2.34 eV. That study's energy at a charge of 0 isn't plain r²SCAN's, whose self-interaction tends to spread a carrier. The trapped hole's energy is taken from its orbital, as calculated in the same structure without that carrier. Not all of that study's levels are settled.", "At a charge of −1, it has 6 O at 1.88 to 1.94 Å, where Al had 6 O at 1.92 Å. At a charge of 0, with one unpaired electron and 75% of the atoms' spin on one O, it has 5 O at 1.64 to 1.96 Å, where Al had 6 O at 1.92 Å, and lies 0.3 Å off the site. At a charge of +1, it has 4 O at 1.63 to 1.71 Å, where Al had 6 O at 1.92 Å, and lies 0.5 Å off the site, and one O atom has moved 1.0 Å off its site. At a charge of +2, with one unpaired electron and 88% of the atoms' spin on two O, it has 4 O at 1.62 to 1.65 Å, where Al had 6 O at 1.92 Å, and lies 0.6 Å off the site, and one O atom has moved 1.3 Å towards the defect's site. At a charge of +3, it has 4 O at 1.60 to 1.69 Å, where Al had 6 O at 1.92 Å, and lies 0.8 Å off the site, and one O atom has moved 1.6 Å towards the defect's site.", "The defect's own relaxation in HSE06 gained 0.09 eV at +3, 0.03 eV at +2, 0.04 eV at +1, 0.01 eV at 0 and 0.00 eV at −1. With self-interaction taken out, the study in r²SCAN traps a hole 2.34 eV from the valence-band top, at a charge of 0. Methods can differ by half an eV or more on such a carrier, even on one structure.", "At a charge of 0 the defect can capture an electron from the conduction-band bottom, which frees 5.75 eV. The atoms then move, by 2.1 amu^½ Å in mass-weighted distance, and give 1.39 eV to phonons, so the emission peaks at 4.36 eV. Of that relaxation, 0.43 eV is the correction for the cell's size, mostly for the ions' polarisation beyond it. The motion and its forces are only those within the cell. By the forces that set off that motion, the phonons' mean energy is 77 meV, and so the Huang–Rhys factor is 18. That makes the band 0.77 eV wide at half its height in the cold, and 0.81 eV at 300 K. The two states' parabolas cross 3.4 eV up, which is the classical barrier to capture without light. Any error in HSE06's gap passes into these energies. Stiff modes rule the phonons' mean energy, so the Huang–Rhys factor is a lower bound. In our one test, HSE06 put the emission of C in GaN 0.6 eV too low.", "This Be has no valence electron left to give once the defect's charge is −1, so at +1 and +3 the further holes are on the host's atoms, some of which may have formed a new bond. Only the nearest neighbours are listed, so longer bonds may be left out.", "In the study in r²SCAN, the last hole at a charge of +3 is bound hardly more deeply, if at all, than one that traps itself in the perfect crystal, which gains 0.67 eV with its self-interaction avoided. So it may belong or pass to the host, and that charge may not be stable. HSE06 often makes so wide a gap too narrow, by a few tenths of an eV or, in the widest, by over 2 eV, so levels may lie further from one edge or both than is given, and one just inside the true gap may be missed."]}, "run_times": {"this_property": ["Our DFT code, r²SCAN single point (14 atoms, 4×4×4 k-mesh): 5 s on 4 vCPUs (AMD EPYC).", "Our DFT code, HSE06 single point with band energies (14 atoms, 4×4×4 k-mesh, bands at 1 k-point): 14 s on 16 vCPUs (AMD EPYC).", "Our DFT code, r²SCAN single point with band energies (14 atoms, 5×5×5 k-mesh, bands at 4 k-points): 4 s on 4 vCPUs (AMD EPYC).", "Our DFT code, r²SCAN DFPT Γ-point phonons, permittivity and Born charges with their ground state (14 atoms, 4×4×4 k-mesh, 4×4×4 k-mesh for the density and further k-points of its own for the field's response): 30 s on 4 vCPUs (AMD EPYC).", "pydefect, finite-size charge corrections, 39 runs: 2 to 5 s each on 4 vCPUs (AMD EPYC), summing to 1.8 min.", "Its runs, timed or not, include those on the perfect crystal, and the semilocal search for the defect's structures."]}}